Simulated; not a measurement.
{"formula": "CrVAsO6", "space_group": "P4_2nm", "property": "electronic permittivity and Born charges", "method": {"name": "HSE06 perturbation theory, with the ions held, on the structure from r²SCAN+U (U = 1 eV on Cr and 1 eV on V), in its magnetic order", "program": "dft", "known_error": "In our tests of HSE06 on 15 magnetic insulators, beside four in which it gave no value or didn't finish, the electronic permittivity was typically 6% from the measured one, and no crystal's mean error was much over 10%, except in two compounds of Eu, whose values were 20 and 51% too high."}, "notes": ["The indices and the reflectance, at normal incidence, hold well below the gap and above the vibrations, and the polarisability is by Clausius and Mossotti's relation. A single permittivity is a mean over directions, and the single index and the reflectance follow from the mean electronic permittivity. The principal indices are listed lowest first, and the birefringence is their spread.", "Tensors have x along a and y in the plane of a and b, and a Born tensor is that of the atom at its site's listed position, with a row for each direction of the field. An element's sites are numbered in the structure's order.", "The structure's stability wasn't tested in HSE06.", "The remaining notes are on the crystal's structure and ground state.", "In our tests on oxides, the gap in r²SCAN with a U missed measured ones by 0.5 eV on average, and was about as often too wide as too narrow.", "r²SCAN+U can choose the wrong magnetic order, or give one to a crystal that really has none."], "caution": "Some of these results are doubtful; see the notes after them.", "structure": {"cell": {"a": 4.441, "c": 8.74}, "sites": [["Cr", "2a", 0, 0, 0], ["V", "2a", 0, 0, 0.3309], ["As", "2a", 0, 0, 0.6642], ["O", "4c", 0.1883, 0.1883, 0.503], ["O", "4c", 0.1944, 0.1944, 0.8217], ["O", "4c", 0.2077, 0.2077, 0.1662]], "relaxed_in": "r²SCAN+U (U = 1 eV on Cr and 1 eV on V)", "starting_structure": "a calculated one from the Alexandria database"}, "values": {"electronic_permittivity": 5.6, "refractive_index": 2.37, "principal_refractive_indices": [2.314, 2.314, 2.467], "birefringence": 0.153, "reflectance_below_the_gap": 0.165, "electronic_polarisability_Å3_per_formula_unit": 12.4, "electronic_permittivity_tensor": [[5.35, 0, 0], [0, 5.35, 0], [0, 0, 6.09]], "born_charges_e": [{"site": "Cr", "mean": 3.35, "tensor": [[3.19, -0.53, 0], [-0.53, 3.19, 0], [0, 0, 3.68]]}, {"site": "V", "mean": 5.71, "tensor": [[5.54, -1.32, 0], [-1.32, 5.54, 0], [0, 0, 6.03]]}, {"site": "As", "mean": 5.52, "tensor": [[5.44, -0.77, 0], [-0.77, 5.44, 0], [0, 0, 5.7]]}, {"site": "O1", "mean": -2.31, "tensor": [[-2.1, -0.79, -0.4], [-0.79, -2.1, -0.4], [-0.29, -0.29, -2.72]]}, {"site": "O2", "mean": -2.57, "tensor": [[-2.74, -1.48, -0.19], [-1.48, -2.74, -0.19], [-0.01, -0.01, -2.24]]}, {"site": "O3", "mean": -2.41, "tensor": [[-2.24, -1.01, 0.25], [-1.01, -2.24, 0.25], [0.39, 0.39, -2.74]]}]}, "ground_state": {"method": "r²SCAN+U", "program": "dft", "energy_above_hull_meV_per_atom": 0, "magnetic_order": "antiferromagnetic"}, "notes_on_the_results": {"notes": ["Where the gap without exact exchange is narrow or closed, as it is here, HSE06's electronic permittivity can be far off."]}, "run_times": {"this_property": ["HSE06 single point (18 atoms, 75 k-points, spin-polarised): 3.1 min on 16 vCPUs (AMD EPYC).", "HSE06 DFPT permittivity and Born charges with their ground state (18 atoms, 75 k-points, further k-points of its own for the field's response, spin-polarised): 5.4 min on 32 vCPUs (AMD EPYC).", "Together these used 3.7 vCPU-hours."]}}